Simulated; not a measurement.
{"formula": "Fr2Ga3", "space_group": "I4/mmm", "property": "spin–orbit splittings at the band edges", "method": {"name": "r²SCAN with spin–orbit coupling", "program": "dft", "known_error": "In our tests on 11 semiconductors with no atom heavier than tellurium, r²SCAN's split-off energies were typically 5% under the measured ones (in Carrier and Wei, arXiv:cond-mat/0403409), while its gaps are usually too narrow, and its spin splittings have had only one test against measurement (Sakano et al., arXiv:1205.3005)."}, "notes": ["The bands, and so the gap, were made self-consistent with spin–orbit coupling, with no atom moved.", "The crystal has an inversion, which with time reversal keeps every level twofold, so no band's spins are split.", "Coordinates of k are in the reciprocal axes of the conventional cell.", "The remaining notes are on the crystal's structure and ground state.", "Nearly all the compounds of Fr from which the hull is built are copies of like elements' compounds, so a missing competing phase is likelier than usual."], "caution": "The crystal's structure or ground state is in some doubt; see the notes after the results.", "values": {"r²SCAN_gap_without_the_coupling_eV": 0.1, "r²SCAN_gap_with_the_coupling_eV": 0.1, "valence_top_at": "zone-boundary point k = (0.5, 0.5, 0)", "conduction_bottom_at": "Γ", "valence_spin_splitting_meV": 0, "valence_spin_splitting_coefficient_α_eV_Å": 0, "conduction_spin_splitting_meV": 0, "conduction_spin_splitting_coefficient_α_eV_Å": 0}, "structure": {"cell": {"a": 6.247, "c": 17.586}, "sites": [["Fr", "4d", 0, 0.5, 0.25], ["Fr", "4e", 0, 0, 0.3919], ["Ga", "4e", 0, 0, 0.1163], ["Ga", "8i", 0.2914, 0, 0]], "relaxed_in": "r²SCAN", "starting_structure": "a guess, made by putting other elements into another crystal's structure, with its cell estimated from like compounds, by learned potentials and a fit to DFT's volumes"}, "ground_state": {"method": "r²SCAN", "program": "dft", "energy_above_hull_meV_per_atom": 10, "magnetic_order": "none"}, "notes_on_the_results": {"notes": ["Without the coupling, neither edge is a threefold level that lies clear of the other bands, so no split-off energy is given.", "The remaining notes are on the crystal's structure and ground state.", "In r²SCAN, a gap as narrow as this crystal's is often half the real one, or less."]}, "run_times": {"this_property": ["r²SCAN+SOC single point with band energies (10 atoms, 75 k-points, with a search for the band edges over many further k-points): 3.7 min on 16 vCPUs (Intel Xeon)."]}}